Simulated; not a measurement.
{"formula": "Ca(N3)2", "space_group": "Fddd", "property": "spin–orbit splittings at the band edges", "method": {"name": "r²SCAN with spin–orbit coupling", "program": "dft", "known_error": "In our tests on 11 semiconductors with no atom heavier than tellurium, r²SCAN's split-off energies were typically 5% under the measured ones (in Carrier and Wei, arXiv:cond-mat/0403409), while its gaps are usually too narrow, and its spin splittings have had only one test against measurement (Sakano et al., arXiv:1205.3005)."}, "notes": ["The bands, and so the gap, were made self-consistent with spin–orbit coupling, with no atom moved.", "The crystal has an inversion, which with time reversal keeps every level twofold, so no band's spins are split.", "The remaining notes are on the crystal's structure and ground state.", "r²SCAN makes azides too stable beside N₂. So an azide can seem stable though the real one would release energy by giving off N₂.", "The gap in r²SCAN is typically 20 to 30% too narrow, by our tests."], "caution": "The crystal's structure or ground state is in some doubt; see the notes after the results.", "structure": {"origin_choice": 2, "cell": {"a": 5.91, "b": 11.049, "c": 11.279}, "sites": [["Ca", "8a", 0.125, 0.125, 0.125], ["N", "16g", 0.125, 0.125, 0.4995], ["N", "32h", 0.0262, 0.3067, 0.9985]], "relaxed_in": "r²SCAN", "starting_structure": "a calculated one from the Materials Project"}, "values": {"r²SCAN_gap_without_the_coupling_eV": 3.9, "r²SCAN_gap_with_the_coupling_eV": 3.9, "valence_top_at": "Γ", "conduction_bottom_at": "Γ", "valence_spin_splitting_meV": 0, "valence_spin_splitting_coefficient_α_eV_Å": 0, "conduction_spin_splitting_meV": 0, "conduction_spin_splitting_coefficient_α_eV_Å": 0}, "ground_state": {"method": "r²SCAN", "program": "dft", "energy_above_hull_meV_per_atom": 86, "magnetic_order": "none"}, "notes_on_the_results": {"notes": ["Without the coupling, the valence edge at Γ has three levels within 195 meV. With it, the second pair of levels there lies 138 meV lower than the first, and the third 195 meV lower. The closest fit to one threefold level has a split-off energy of 3.5 meV. That doesn't count as a value, since unrelated levels can fit so small an energy by chance.", "Without the coupling, the conduction edge isn't a threefold level that lies clear of the other bands, so it gets no split-off energy.", "The remaining notes are on the crystal's structure and ground state.", "Learned potentials relaxed some other structures of this formula and put them higher, and DFT didn't calculate them, so one may still be lower."]}, "run_times": {"this_property": ["r²SCAN+SOC single point with band energies (14 atoms, 45 k-points, with a search for the band edges): 35 s on 16 vCPUs (AMD EPYC)."]}}